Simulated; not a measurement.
{"formula": "La5Bi3", "space_group": "P6_3/mcm", "property": "electric field gradients and quadrupole couplings", "method": {"name": "r²SCAN+rVV10", "program": "dft", "known_error": "In our tests on 74 crystals, none a known magnet or with a U, 83 quadrupole couplings lay typically 10% from the measured ones, but small ones can be far off, and in four salts with nearly degenerate d orbitals Fe's Mössbauer splittings were mostly 1.6 to 3 times too large."}, "notes": ["The gradients are for atoms at rest. Vzz is the tensor's principal value of largest size. A coupling is the size of eQVzz/h, for the isotope's tabulated quadrupole moment Q (Stone, IAEA, INDC(NDS)-0833, 2021, and for Bi arXiv:2503.19488). A site's number counts its element's sites in the structure's order. The gradients are calculated with harder PAW data than usual, which can change the gradients at elements other than Bi by about a tenth.", "Spin–orbit coupling is left out, which can move the gradients at and beside Bi. In our tests it moved some heavy elements' by next to nothing, and Bi's in Bi₂Se₃ by over half.", "The gradients are those of the magnetic state, whose order, uneven filling of the orbitals or slight distortion can give a site a gradient or an asymmetry that the structure's symmetry forbids. Where it makes a site's atoms differ, the largest is given. An NQR line leaves out the hyperfine field of that order, which would split it."], "caution": "Some of these results are doubtful; see the notes after them.", "structure": {"cell": {"a": 9.688, "c": 6.7}, "sites": [["La", "4d", "1/3", "2/3", 0], ["La", "6g", 0.2522, 0, 0.25], ["Bi", "6g", 0.6156, 0, 0.25]], "relaxed_in": "r²SCAN+rVV10", "starting_structure": "a calculated one from the Materials Project"}, "values": {"sites": {"La1": {"Vzz_1e21_V_per_m2": 12.3, "asymmetry": 0.0, "isotope": "139La", "quadrupole_coupling_size_MHz": 61.1, "highest_NQR_line_MHz": 13.1}, "La2": {"Vzz_1e21_V_per_m2": -6.37, "asymmetry": 0.02, "isotope": "139La", "quadrupole_coupling_size_MHz": 31.7, "highest_NQR_line_MHz": 6.8}, "Bi": {"Vzz_1e21_V_per_m2": 13.0, "asymmetry": 0.78, "Vzz_axis": "along c", "isotope": "209Bi", "quadrupole_coupling_size_MHz": 132, "highest_NQR_line_MHz": 20.9}}}, "ground_state": {"method": "r²SCAN+rVV10", "program": "dft", "energy_above_hull_meV_per_atom": 12, "magnetic_order": "ferromagnetic", "kind_of_order_is_decided_in_this_method": false}, "notes_on_the_results": {"notes": ["By Löwdin's projections, Bi's p orbital along the axis of Vzz holds 1.23 electrons, and the two across it 1.24 each on average. These counts move charge from anions to cations, so they compare only between sites with like neighbours, and to about 0.03 electron. In our tests an imbalance of under 0.2 electron followed the gradient poorly.", "At La1 and La2, a coarser mesh of k-points may change the gradient by up to a quarter, or by 0.04 × 10²¹ V/m² where it is small.", "The remaining notes are on the crystal's structure and ground state.", "Learned potentials relaxed some other structures of this formula and put them higher, and DFT didn't calculate them, so one may still be lower.", "The magnetic order is undecided, since the lowest states are too close to rank with confidence. DFT often gives a metal weak moments that the real one lacks, so this one's may not be real."]}, "run_times": {"this_property": ["r²SCAN+rVV10 single point with electric field gradients, 2 runs (16 atoms, spin-polarised, 800 eV cutoff): 3.7 min (200 k-points) and 4.0 min (490 k-points) on 16 vCPUs.", "r²SCAN+rVV10 single point, 2 runs (16 atoms, 288 k-points, spin-polarised): 98 s to 2.2 min each on 16 vCPUs (AMD EPYC).", "Together these used 3.1 vCPU-hours."]}}